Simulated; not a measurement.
{"formula": "TiTaMoGa", "space_group": "P4mm", "property": "surface energy and work function", "of": {"face": "(1 0 1)", "terminations": ["half a plane of Mo, with Ti at 0.74 Å beneath it as cut", "half a plane of Mo, with Ta at 0.73 Å beneath it as cut"]}, "method": {"name": "r²SCAN on a slab", "program": "dft", "known_error": "In our r²SCAN tests, work functions were 0.2 eV too low on average and up to 0.7 (37 faces of 16 crystals), and five elements' mean surface energies within 21% of measurement; compounds' are untested."}, "notes": ["The surface stress is rough: in our test on one face of a metal, it went from 0.8 to 1.9 N/m with the mesh and the thickness.", "The cut leaves half of one plane on each side, and a face that ends in a whole plane can have very different values.", "The slab's two sides differ, so its energy and stress are their means, and any pair of numbers is in the order of the terminations.", "The slab is bare and stoichiometric. A learned potential (PET-OMat) chose its cut and starting positions, from which r²SCAN relaxed it, with its middle held. A reconstruction may have been missed, and no other thickness was tried.", "The values leave out spin–orbit coupling."], "structure": {"cell": {"a": 3.279, "c": 5.996}, "sites": [["Ti", "1a", 0, 0, 0], ["Ta", "1a", 0, 0, 0.4885], ["Mo", "1b", 0.5, 0.5, 0.2441], ["Ga", "1b", 0.5, 0.5, 0.7513]], "relaxed_in": "r²SCAN", "starting_structure": "a calculated one from the Alexandria database", "slab": {"atoms": 40, "thickness_A": 14.4, "surface_cell": {"a": 6.56, "b": 6.83, "gamma": 90.0}}}, "values": {"mean_surface_energy_J_per_m2": 2.59, "work_function_eV": [3.6, 3.89], "mean_tensile_surface_stress_averaged_over_directions_N_per_m": 1.7, "outer_atoms_move_out_from_slab_middle_A": [{"Mo": -0.25}, {"Mo": -0.26}]}, "ground_state": {"method": "r²SCAN", "program": "dft", "energy_above_hull_meV_per_atom": 36, "magnetic_order": "none"}, "notes_on_the_results": {"notes": ["The cut breaks 8.9 Mo–Mo (3.28 Å), 8.9 Ta–Ga (2.80 Å), 8.9 Ta–Mo (2.74 Å), 8.9 Ti–Ga (2.76 Å), 8.9 Ti–Mo (2.74 Å), 4.5 Ga–Ga (3.28 Å), 4.5 Mo–Ga (2.95 to 3.04 Å), 4.5 Ta–Ta (3.28 Å), 4.5 Ti–Ta (3.07 Å) and 4.5 Ti–Ti (3.28 Å) bonds per nm², for the two new faces together.", "Another cut of this face gives 2.53 J/m², as the mean of its two sides."]}, "run_times": {"this_property": ["The learned potential PET-OMat, first guess at the structure, which DFT may not use (4 atoms): 11 s on 4 vCPUs (AMD EPYC).", "The learned potential PET-OMat, screening and relaxations of candidate slabs, 3 runs (at most 112 atoms): from 31 s (1 face) to 1.7 min (14 faces) on 16 vCPUs (AMD EPYC), summing to 2.8 min.", "r²SCAN relaxation in a fixed cell, 5 runs (cell with vacuum): from 11 s (12 atoms, 121 k-points, 4 steps) to 3.5 min (40 atoms, 36 k-points, 6 steps) on 16 vCPUs (Intel Xeon), summing to 9.6 min.", "r²SCAN single point, 4 runs: from 32 s (4 atoms, 3,179 k-points) to 72 s (12 atoms, 289 k-points, cell with vacuum) on 4 vCPUs (Intel Xeon), summing to 3.8 min.", "r²SCAN single point, 6 runs: from 23 s (8 atoms, 1,800 k-points) to 2.3 min (40 atoms, 90 k-points, cell with vacuum) on 16 vCPUs (Intel Xeon), summing to 7.5 min.", "Together these used 5.6 vCPU-hours.", "These runs were for 5 cuts of its faces together."]}}